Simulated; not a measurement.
{"formula": "NaNiIrO4", "space_group": "Imma", "property": "orbital make-up of the electronic states", "method": {"name": "r²SCAN+U (U = 2.4 eV on Ni), with Löwdin's projections of the states", "program": "our DFT code", "known_error": "In our tests on eleven compounds of Cr to Ni, VASP's U, which acts on other orbitals than our DFT code's, gave the d states 1 to 9 points more of the valence edge, in one made the lowest empty state another band's, and moved the d states' centre up by up to 0.4 eV and the anion's p down by up to 0.6 in the five where those were compared, while another choice of orbitals often changes a share by 10 to 60% of itself."}, "notes": ["Our DFT code projects the states on free atoms' orbitals, made orthogonal by Löwdin's method, and our own script averages over energy, so counts and shares are approximate.", "A shell's centre is the mean energy of the middle 80% of its filled states, over all its element's atoms, and its marks are the means around their 10% and 90% points. Its count includes its share of the bonds, so a formally empty shell has one too.", "What a shell has below the lowest energy that is counted, as in the 2s bands of N, O and F, is left out, so its count can be short.", "Energies are from the valence-band top, and states are counted down to −12 eV. A shell may have gaps between its marks, so its centre is a mean and needn't be a level. Weight in a distant band can pull a mark far out, and the centre too.", "The U lowers the filled states of the shell that it acts on and raises the empty ones, so these figures depend on its size.", "The shares of the highest filled and the lowest empty state are means over any states that are degenerate with them. Those within 0.3 eV can differ, since a flatter band nearby can outweigh that state.", "The rest of the states lies in shells that aren't named, such as most elements' outer s, or in no orbital, as between the atoms. Most metals' empty p shells aren't projected on, so their neighbours' counts and shares take in part of that weight.", "These states are calculated without spin–orbit coupling, which would split Ir 5d, and could mix or swap the make-up of the band edges.", "The remaining notes are on the crystal's structure and ground state.", "The ground state's two gaps alone don't show whether spin–orbit coupling has inverted the bands.", "With spin–orbit coupling a gap in r²SCAN+U is usually too narrow, unless the bands are inverted, so it needn't be nearer the real one than the gap without.", "The magnetic orders were compared without spin–orbit coupling, which is strong on Ir, and can change which is lowest.", "r²SCAN+U can choose the wrong magnetic order, or give one to a crystal that really has none."], "caution": "The crystal's structure or ground state is in some doubt; see the notes after the results.", "values": {"filled_shells": {"Ni 3d": {"electrons_per_atom": 8.2, "centre_eV": -3.19, "lower_mark_eV": -5.7, "upper_mark_eV": -1.5}, "Ir 5d": {"electrons_per_atom": 6.4, "centre_eV": -3.87, "lower_mark_eV": -6.8, "upper_mark_eV": -0.4}, "O 2p": {"electrons_per_atom": 5.0, "centre_eV": -3.71, "lower_mark_eV": -6.5, "upper_mark_eV": -1.0}}, "shares_within_0.3_eV_of_the_valence_band_top_percent": {"Ir 5d": 53, "O 2p": 42, "Ni 3d": 2, "the rest": 3}, "shares_within_0.3_eV_of_the_conduction_band_bottom_percent": {"Ir 5d": 59, "O 2p": 35, "Ni 3d": 2, "the rest": 4}, "shares_of_the_highest_filled_state_percent": {"Ir 5d": 56, "O 2p": 40, "Ni 3d": 1, "the rest": 3}, "shares_of_the_lowest_empty_state_percent": {"Ir 5d": 65, "O 2p": 33, "the rest": 2}}, "structure": {"cell": {"a": 6.151, "b": 6.295, "c": 8.632}, "sites": [["Na", "4e", 0, 0.25, 0.6374], ["Ni", "4c", 0.25, 0.25, 0.25], ["Ir", "4a", 0, 0, 0], ["O", "8h", 0, 0.0407, 0.2206], ["O", "8i", 0.2041, 0.25, 0.003]], "relaxed_in": "r²SCAN+U (U = 2.4 eV on Ni)", "starting_structure": "a calculated one from the Alexandria database"}, "ground_state": {"method": "r²SCAN+U", "program": "our DFT code", "energy_above_hull_meV_per_atom": 36, "magnetic_order": "ferrimagnetic"}, "notes_on_the_results": {"notes": ["The remaining notes are on the crystal's structure and ground state.", "The electrons with a U may settle in several states, and this is the lowest that a search found in this cell.", "The crystal has moments on Ir, which has no U, and in our tests on such compounds the gap in r²SCAN+U was typically a third of HSE06's."]}, "run_times": {"this_property": ["Our DFT code, r²SCAN+U single point with density of states (14 atoms, 6×6×6 k-mesh, 11×11×11 k-mesh for the density of states, spin-polarised): 71 s on 16 vCPUs (Intel Xeon)."]}}